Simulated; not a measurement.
{"formula": "Cu2ZnO4", "space_group": "Pbcm", "property": "Bader charges", "method": {"name": "r²SCAN, with Bader's analysis of the density", "program": "our DFT code", "known_error": "In our tests on over 100 crystals, our DFT code's and VASP's mean charges of an element differed by 0.01 e in the median, and by about 0.3 e at most, in perchlorates, where our DFT code's match a calculation with all the electrons."}, "notes": ["Sites are numbered by element in the order of the structure's list, and are given only where an element's atoms differ by 0.05 e or more.", "A Bader charge is not an oxidation state: in a salt it's usually smaller, and in an alloy it also counts how the atoms share the space.", "Our own script averages the atoms' charges, and gives any maximum of the density on a bond between two like atoms of a non-metal or metalloid to those atoms.", "The remaining notes are on the crystal's structure and ground state.", "The gap of an oxide of Zn, Cd, In or tetravalent Sn in r²SCAN is often half the real one."], "values": {"mean_charges_e": {"Cu": 1.31, "Zn": 1.41, "O": -1.01}, "charges_of_unlike_sites_e": {"O1": -0.98, "O2": -1.06, "O3": -1.0}, "mean_basin_volumes_Å3": {"Cu": 8.5, "Zn": 8.7, "O": 10.6}}, "structure": {"cell": {"a": 3.038, "b": 9.821, "c": 9.125}, "sites": [["Cu", "8e", 0.1563, 0.1152, 0.0691], ["Zn", "4d", 0.3636, 0.8482, 0.25], ["O", "4c", 0.5074, 0.25, 0], ["O", "4d", 0.1414, 0.2008, 0.25], ["O", "8e", 0.1344, 0.0436, 0.616]], "relaxed_in": "r²SCAN", "starting_structure": "a calculated one from the Materials Project"}, "ground_state": {"method": "r²SCAN", "program": "our DFT code", "energy_above_hull_meV_per_atom": 68, "magnetic_order": "none"}, "notes_on_the_results": {"notes": ["The remaining notes are on the crystal's structure and ground state.", "The crystal lies 68 meV per atom above another structure of this formula, one from the Materials Project in space group Fd-3m."]}, "run_times": {"this_property": ["Our DFT code, r²SCAN single point with Bader charges (28 atoms, 144 k-points): 22 s on 16 vCPUs (AMD EPYC)."]}}